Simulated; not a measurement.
{"material": "amorphous In₆₆Hf₂₈Zn₆ oxide", "nominal_atomic_percent": {"Hf": 10.73, "In": 25.29, "O": 61.69, "Zn": 2.3}, "how_its_cells_were_made": "The learned potential PET-MAD-S 1.6 cooled 6 melts of about 103 atoms (starting temperature 3900 to 4500 K) at 97 to 260 K/ps, with its pressure corrected to DFT's, to 45% of their starting temperature, and then to 300 K in a few ps. VASP, in r²SCAN+rVV10 without spin, then relaxed each glass's atoms and volume at 0 K. Springs kept the hot anions from pairing. So fast a quench leaves more disorder than a real glass has, and the composition may really crystallise or unmix.", "cell": "Number 5 of 6. One cell's values scatter about the glass's.", "atoms_in_the_cell": {"Hf": 11, "In": 26, "O": 64, "Zn": 3}, "structure": {"method": "A learned potential's quench, last relaxed in r²SCAN+rVV10 by our DFT code.", "cubic_cell_side_angstrom": 11.089, "positions_angstrom": {"Hf": [[0.91, 0.57, 10.79], [1.21, 8.9, 9.19], [5.98, 10.99, 1.11], [4.11, 0.44, 9.63], [9.39, 9.64, 10.86], [2.35, 2.21, 4.65], [6.22, 3.0, 9.89], [1.92, 7.56, 3.57], [3.24, 2.42, 1.02], [9.03, 4.57, 11.05], [10.09, 6.36, 8.4]], "In": [[9.21, 1.55, 9.11], [1.26, 4.01, 9.91], [1.95, 6.89, 6.74], [4.1, 10.15, 6.12], [10.6, 4.64, 3.09], [11.06, 3.98, 6.39], [4.1, 6.23, 8.95], [8.82, 1.69, 1.58], [9.46, 9.73, 7.34], [3.57, 8.15, 0.24], [6.65, 7.44, 6.73], [4.67, 5.2, 4.8], [2.91, 10.63, 2.45], [6.52, 1.1, 6.91], [0.88, 1.17, 7.51], [9.38, 1.44, 5.22], [11.01, 7.14, 0.61], [5.52, 5.26, 1.48], [9.8, 9.71, 3.31], [6.46, 9.48, 9.4], [9.76, 7.24, 5.31], [3.8, 3.62, 7.46], [8.03, 4.48, 5.16], [6.11, 8.61, 3.63], [5.68, 2.15, 3.89], [1.18, 10.12, 5.29]], "O": [[2.61, 1.82, 10.19], [10.01, 7.96, 9.82], [2.38, 10.43, 9.83], [1.54, 0.94, 1.52], [0.79, 6.28, 2.34], [9.82, 0.55, 0.07], [4.56, 6.4, 11.03], [6.49, 5.75, 5.66], [4.01, 0.49, 0.83], [3.0, 4.52, 9.14], [9.05, 5.86, 3.85], [5.61, 4.6, 8.69], [4.89, 3.33, 0.42], [4.1, 3.2, 5.38], [0.16, 2.21, 9.63], [3.0, 8.57, 2.13], [9.48, 5.46, 6.55], [4.72, 2.05, 8.46], [2.91, 7.9, 8.4], [9.9, 3.44, 4.71], [5.86, 4.23, 3.3], [10.32, 9.35, 5.43], [9.25, 6.08, 1.16], [3.42, 6.08, 3.38], [6.05, 7.51, 8.72], [1.68, 7.5, 10.63], [9.39, 0.61, 3.26], [2.8, 0.14, 4.41], [8.2, 8.45, 3.99], [10.11, 2.23, 7.23], [0.37, 9.71, 11.02], [3.72, 5.72, 6.67], [0.81, 9.3, 3.3], [8.21, 2.65, 10.71], [1.88, 2.85, 6.68], [10.95, 10.71, 8.58], [2.65, 8.46, 5.3], [8.35, 10.25, 9.09], [8.65, 7.79, 7.19], [5.97, 0.95, 10.4], [6.29, 7.04, 2.33], [9.86, 3.47, 1.56], [7.34, 2.52, 5.23], [9.62, 8.62, 1.53], [0.51, 1.07, 5.28], [5.3, 0.62, 5.36], [8.58, 5.3, 9.13], [0.7, 5.31, 7.81], [5.23, 10.54, 8.01], [1.92, 3.92, 0.87], [6.81, 1.39, 2.16], [1.37, 3.72, 3.82], [3.65, 2.23, 3.0], [6.99, 4.84, 0.05], [8.31, 0.08, 6.38], [4.85, 9.63, 10.66], [0.25, 7.98, 7.6], [2.24, 10.64, 7.11], [5.15, 10.15, 2.73], [10.82, 5.36, 10.26], [0.7, 6.58, 5.0], [7.41, 2.23, 8.35], [7.43, 9.78, 0.44], [5.47, 8.63, 5.58]], "Zn": [[6.83, 5.93, 9.51], [8.24, 7.07, 2.42], [2.28, 4.88, 2.43]]}}, "density": {"method": "The volume that VASP's r²SCAN+rVV10 gave after the learned potential's quench.", "known_error": "It was 4% from the measured density (root mean square) in 45 oxide glasses and dense films.", "g_per_cm3": 7.51}, "thermal_conductivity": {"method": "Calculated by the harmonic theory of Allen and Feldman, in r²SCAN+rVV10 without spin, by our plane-wave PAW DFT code. That relaxed the cell's atoms again at its volume, to 0.003 eV/Å, and found its force constants by perturbation theory, at 500 eV and Γ. They were interpolated to 4×4×4 wavevectors, with the long-ranged forces of the Born charges. A mode's diffusivity sums its couplings to the others by the heat flux, and we gave that sum's delta function a Gaussian's standard deviation of 0.95 meV, which is four spacings of the lower half of the modes. The modes have Bose–Einstein statistics, and the structure is frozen at every temperature. Anharmonicity, the long free paths of sound waves, any electrons' heat and a film's interfaces are left out.", "known_error": "It usually reads low, and it failed its check on films. For about 55 bulk oxide glasses at room temperature, it gave a median 0.8 of the measured value, and 0.65 to 1.1 for eight in ten. About a quarter of those were measured as diffusivities, which we multiplied by our own heat capacities. For 19 oxide and nitride films the median was 0.8 too, but that range was 0.5 to 1.6, and it predicted the changes between one laboratory's films no better than assuming none. In–Zn and In–Ga–Zn oxides read 0.45 to 0.75, and no oxide of Hf or Zr could be checked. Other temperatures are nearly unchecked, and the cold values can be much lower still, as Si₃N₄'s was at 100 K.", "at_300_k_w_per_m_k": 0.788, "along_x_y_and_z_at_300_k_w_per_m_k": [0.781, 0.804, 0.78], "by_temperature_w_per_m_k": {"100 K": 0.442, "150 K": 0.577, "200 K": 0.674, "250 K": 0.741, "300 K": 0.788, "400 K": 0.846, "500 K": 0.877, "600 K": 0.895}}, "dielectric_response": {"method": "Perturbation theory in r²SCAN+rVV10 by our DFT code, on a shifted 2×2×2 mesh, with the ions' part from the harmonic modes at Γ. One soft mode can dominate that part in a cell.", "known_error": "These weren't themselves checked against measurements. In 356 oxide cells both constants were a median 2% above those of a method in VASP, whose static constant erred by about 25% against measured oxides. That one was 1.6 to 1.8 times too high for five of nine films with much La or Zr, and only 0.4 to 0.6 of the four highest measured constants, those of Nb₂O₅, SrTa₂O₆, LaLuO₃ and a bismuth borate.", "electronic_dielectric_constant": 4.37, "static_dielectric_constant": 19.2, "mean_born_charges_e": {"Hf": 4.81, "In": 3.31, "O": -2.27, "Zn": 2.07}}, "notes_on_the_results": {"remarks": ["1 of the 6 melts showed Bragg peaks at first, and ended amorphous only when cooled again, faster."]}, "run_times": ["r²SCAN+rVV10 relaxation, perturbation theory with a field and Allen–Feldman sums in our DFT code (104 atoms): 814 s on 16 vCPUs (AMD EPYC)."]}